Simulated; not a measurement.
{"formula": "Ca3Ag2Ga", "space_group": "P4/mmm", "property": "relaxed structure and formation energy", "method": {"name": "r²SCAN", "program": "dft", "known_error": "On alloys and other crystals with few anions or none in our tests, it missed measured formation enthalpies by 0.05 eV per atom and volumes by 1.5% on average. Its competing phases and elements may have used any of our builds. Put on one zero, their energies agreed within 0.13 meV per atom in nine of ten, but about one magnetic run in fifty ended in another state."}, "notes": ["A learned potential took the relaxation's first steps, and DFT finished it. No distortion of lower symmetry was looked for, except any that an order of spins or orbitals brings, so the crystal may be unstable against one.", "The hull is built from a list of measured and predicted phases of these elements, in the same method. Most of those were relaxed by a learned potential and then loosely by DFT, which in a few left the potential's cell as it was.", "In our tests the cohesive energies of 22 transition metals missed by 0.4 eV per atom on average, and a compound carries its elements' errors in proportion.", "The states at the Fermi level are averaged over about 0.1 eV.", "A label such as Ca1 counts that element's sites, in the structure's order.", "The formation energy is relative to fcc Ca, fcc Ag and α-Ga.", "Our list of phases has no other structure of this formula, so none was compared."], "values": {"formation_energy_eV_per_atom": -0.344, "energy_above_hull_meV_per_atom": 40, "cohesive_energy_eV_per_atom": 2.81, "band_gap_eV": 0.0, "states_at_fermi_level_per_eV_per_atom": 0.62, "unenhanced_sommerfeld_coefficient_mJ_per_K2_per_mol_of_atoms": 1.46, "density_g_per_cm3": 4.53, "volume_Å3_per_atom": 24.79, "magnetic_order": "none", "dimensions_of_bonding": 3, "is_polar": false, "nearest_neighbours_Å": {"Ca–Ga": 3.17, "Ca–Ag": 3.19}, "neighbours": {"Ca1": "8 Ag at 3.20 Å and 4 Ca at 3.61 Å", "Ca2": "4 Ga at 3.17 Å, 4 Ag at 3.19 Å and 4 Ca at 3.61 Å", "Ag": "8 Ca (4 at 3.19 and 4 at 3.20 Å) and 4 Ag at 3.61 Å", "Ga": "8 Ca at 3.17 Å"}, "shortest_distances_of_other_pairs_Å": {"Ga–Ga": 3.61, "Ag–Ga": 3.78}, "lowest_mixture_of_other_formulas": [{"formula": "CaAg", "space_group": "Pnma", "share_of_atoms": 0.625, "formation_energy_eV_per_atom": -0.308, "structure_is_by_analogy": true}, {"formula": "Ca8Ga7", "space_group": "P2_13", "share_of_atoms": 0.312, "formation_energy_eV_per_atom": -0.519, "structure_is_by_analogy": true}, {"formula": "CaAgGa", "space_group": "Imm2", "share_of_atoms": 0.062, "formation_energy_eV_per_atom": -0.464, "structure_is_by_analogy": true}], "energy_above_that_mixture_meV_per_atom": 40}, "structure": {"cell": {"a": 3.612, "c": 11.402}, "sites": [["Ca", "1a", 0, 0, 0], ["Ca", "2g", 0, 0, 0.3357], ["Ag", "2h", 0.5, 0.5, 0.1686], ["Ga", "1d", 0.5, 0.5, 0.5]], "relaxed_in": "r²SCAN", "before_relaxation": {"source": "a calculated one from the Alexandria database", "space_group": "P4/mmm", "cell": {"a": 3.677, "c": 11.277}, "sites": [["Ca", "1a", 0, 0, 0], ["Ca", "2g", 0, 0, 0.3368], ["Ag", "2h", 0.5, 0.5, 0.1682], ["Ga", "1d", 0.5, 0.5, 0.5]]}}, "notes_on_the_results": {"notes": ["The CaAg in the mixture lies 2 meV per atom below a measured form, which is in space group Cmcm (COD 1509163).", "No lower state came from starting with parallel spins. The first, coarse run had moments, which died in the relaxation."]}, "run_times": {"relaxation_and_ground_state": ["The learned potential PET-MAD, first guess at the structure, which DFT may not use (6 atoms): 15 s on 4 vCPUs (AMD EPYC).", "r²SCAN single point, 5 runs (6 atoms): from 7 s (200 k-points, light settings) to 14 s (588 k-points) on 4 vCPUs (AMD EPYC), summing to 57 s.", "r²SCAN relaxation, 2 runs (6 atoms): 9 s (588 k-points, 5 steps) and 16 s (256 k-points, spin-polarised, 4 steps) on 16 vCPUs (AMD EPYC).", "r²SCAN single point with band energies (6 atoms, 288 k-points, bands at 149 k-points): 30 s on 4 vCPUs (AMD EPYC).", "Together these used 13 vCPU-minutes."]}}